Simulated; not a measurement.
{"formula": "Ti4SnSb", "space_group": "I4mm", "property": "electric field gradients and quadrupole couplings", "method": {"name": "r²SCAN", "program": "dft", "known_error": "In our tests on 74 crystals, none a known magnet or with a U, 83 quadrupole couplings lay typically 10% from the measured ones, but small ones can be far off, and in four salts with nearly degenerate d orbitals Fe's Mössbauer splittings were mostly 1.6 to 3 times too large."}, "notes": ["The gradients are for atoms at rest. Vzz is the tensor's principal value of largest size. A coupling is the size of eQVzz/h, for the isotope's tabulated quadrupole moment Q (Stone, IAEA, INDC(NDS)-0833, 2021). A site's number counts its element's sites in the structure's order.", "Spin–orbit coupling is left out, which can move the gradients at and beside Sn and Sb. In our tests it moved some heavy elements' by next to nothing, and Bi's in Bi₂Se₃ by over half.", "The remaining notes are on the crystal's structure and ground state.", "r²SCAN can give a metal moments that are too large, or that the real one lacks, and can choose the wrong order."], "caution": "Some of these results are doubtful; see the notes after them.", "structure": {"cell": {"a": 3.923, "c": 14.84}, "sites": [["Ti", "2a", 0, 0, 0], ["Ti", "2a", 0, 0, 0.3418], ["Ti", "4b", 0, 0.5, 0.1702], ["Sn", "2a", 0, 0, 0.8122], ["Sb", "2a", 0, 0, 0.5296]], "relaxed_in": "r²SCAN", "starting_structure": "a calculated one, made by putting other elements into a structure from the Materials Project or the Crystallography Open Database and relaxing it with the learned potential PET-OMat"}, "values": {"sites": {"Ti1": {"Vzz_1e21_V_per_m2": -5.35, "asymmetry": 0.01, "isotope": "49Ti", "quadrupole_coupling_size_MHz": 32.0, "highest_NQR_line_MHz": 6.85}, "Ti2": {"Vzz_1e21_V_per_m2": -2.91, "asymmetry": 0.02, "isotope": "49Ti", "quadrupole_coupling_size_MHz": 17.4, "highest_NQR_line_MHz": 3.72}, "Ti3": {"Vzz_1e21_V_per_m2": 1.63, "asymmetry": 0.84, "isotope": "49Ti", "quadrupole_coupling_size_MHz": 9.71, "highest_NQR_line_MHz": 1.93}, "Sn": {"Vzz_1e21_V_per_m2": -2.43, "asymmetry": 0.23}, "Sb": {"Vzz_1e21_V_per_m2": -1.35, "asymmetry": 0.34, "Vzz_axis": "along c (towards a neighbouring Ti)", "isotope": "121Sb", "quadrupole_coupling_size_MHz": 17.7, "highest_NQR_line_MHz": 5.19}}}, "ground_state": {"method": "r²SCAN", "program": "dft", "energy_above_hull_meV_per_atom": 21, "magnetic_order": "antiferromagnetic"}, "notes_on_the_results": {"notes": ["By Löwdin's projections, Sb's p orbital along the axis of Vzz holds 1.33 electrons, and the two across it 1.30 each on average. These counts move charge from anions to cations, so they compare only between sites with like neighbours, and to about 0.03 electron. In our tests an imbalance of under 0.2 electron followed the gradient poorly.", "At Ti1, Ti2, Ti3 and Sn, a coarser mesh of k-points may change the gradient by up to a quarter, or by 0.04 × 10²¹ V/m² where it is small.", "The gradients are those of the magnetic state, whose order, uneven filling of the orbitals or slight distortion can give a site a gradient or an asymmetry that the structure's symmetry forbids. Where it makes a site's atoms differ, the largest is given. Vzz runs from −1.35 to −1.27 at Sb, from −5.35 to −5.00 at Ti1, from −2.91 to −2.60 at Ti2 and from −2.43 to −2.25 at Sn. An NQR line leaves out the hyperfine field of that order, which would split it.", "Where the asymmetry is near 1, Vzz's sign and axis say little.", "The remaining notes are on the crystal's structure and ground state.", "In its magnetic order, a distortion shifts atoms by up to 0.03 Å, which is averaged out in the structure that is given."]}, "run_times": {"this_property": ["r²SCAN single point with electric field gradients, 2 runs (24 atoms, spin-polarised): 4.7 min (245 k-points) and 9.0 min (420 k-points) on 16 vCPUs (AMD EPYC).", "r²SCAN single point (24 atoms, 200 k-points, spin-polarised): 5.8 min on 16 vCPUs (AMD EPYC).", "Together these used 5.2 vCPU-hours."]}}